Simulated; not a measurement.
{"formula": "Ba3Ir", "space_group": "P6_3/mcm", "property": "Mössbauer parameters", "of": {"nucleus": "193Ir"}, "method": {"name": "r²SCAN+rVV10", "program": "dft", "known_error": "These runs use the DFT code's usual PAW data, as the ground state did."}, "notes": ["The hyperfine field rests on the calculated magnetic order, leaves out its orbital and dipolar parts, which can be as large, and isn't given as a value. It has hardly been tested at this nucleus, and may be several times off.", "Spin–orbit coupling is left out, which can move the gradients at and beside Ir. In our tests it moved some heavy elements' by next to nothing, and Bi's in Bi₂Se₃ by over half.", "The gradients are those of the magnetic state, whose order, uneven filling of the orbitals or slight distortion can give a site a gradient or an asymmetry that the structure's symmetry forbids."], "caution": "The crystal's structure or ground state is in some doubt; see the notes after the results.", "values": {"sites": {"Ir": {"isomer_shift_mm_per_s": 3.05, "quadrupole_splitting_mm_per_s": -0.34, "Vzz_1e21_V_per_m2": -2.18, "asymmetry": 0, "Vzz_axis": "along c", "contact_hyperfine_field_T": null}}}, "structure": {"cell": {"a": 7.732, "c": 7.557}, "sites": [["Ba", "6g", 0.3048, 0, 0.25], ["Ir", "2b", 0, 0, 0]], "relaxed_in": "r²SCAN+rVV10", "starting_structure": "a calculated one from the Alexandria database"}, "ground_state": {"method": "r²SCAN+rVV10", "program": "dft", "energy_above_hull_meV_per_atom": 48, "magnetic_order": "ferromagnetic", "kind_of_order_is_decided_in_this_method": false}, "notes_on_the_results": {"notes": ["The parameters are for atoms at rest. Velocities are for the γ ray of 73 keV. The splitting has the sign of eQVzz, for the ground level's tabulated quadrupole moment Q of +751 mb (Stone, IAEA, INDC(NDS)-0833, 2021).", "At Ir the calculation gives a contact hyperfine field of +21.0 T, counted as positive along the crystal's net spin moment.", "The isomer shift is against Ir metal, from the density at the nucleus by a straight line that is fitted to the measured shifts of 7 sites. So few sites make the known error itself unsure, and five of them are complex ions, which we calculated in salts of our own choice.", "The remaining notes are on the crystal's structure and ground state.", "The magnetic order is undecided, since no order with opposed spins was tried. DFT often gives a metal weak moments that the real one lacks, so this one's may not be real.", "The moments vanish in a run with spin–orbit coupling, so the magnetic order that is given may exist only without it."]}, "run_times": {"this_property": ["r²SCAN+rVV10 single point with electric field gradients (8 atoms, 11×11×11 k-mesh, spin-polarised): 9.6 min on 4 vCPUs (Intel Xeon).", "r²SCAN+rVV10 single point with electric field gradients on a coarser k-mesh as a check (8 atoms, 9×9×9 k-mesh, spin-polarised): 2.0 min on 4 vCPUs (Intel Xeon).", "Together these used 46 vCPU-minutes."]}}